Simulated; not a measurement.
{"formula": "Tl5Np2Cl12", "space_group": "P1", "property": "electric field gradients and quadrupole couplings", "method": {"name": "r²SCAN+U (U = 1 eV on Np)", "program": "dft", "known_error": "In our tests on 74 crystals, none a known magnet or with a U, 83 quadrupole couplings lay typically 10% from the measured ones, but small ones can be far off, and in four salts with nearly degenerate d orbitals Fe's Mössbauer splittings were mostly 1.6 to 3 times too large."}, "notes": ["The gradients are for atoms at rest. Vzz is the tensor's principal value of largest size. A coupling is the size of eQVzz/h, for the isotope's tabulated quadrupole moment Q (Stone, IAEA, INDC(NDS)-0833, 2021). A site's number counts its element's sites in the structure's order.", "Spin–orbit coupling is left out, which can move the gradients at and beside Tl and Np. In our tests it moved some heavy elements' by next to nothing, and Bi's in Bi₂Se₃ by over half.", "The gradients are those of the magnetic state, whose order, uneven filling of the orbitals or slight distortion can give a site a gradient or an asymmetry that the structure's symmetry forbids. Where it makes a site's atoms differ, the largest is given. An NQR line leaves out the hyperfine field of that order, which would split it.", "The remaining notes are on the crystal's structure and ground state.", "The ground state's moments on neptunium are the spins alone, without the orbital moments that spin–orbit coupling brings. The real moments on neptunium, and their order, may be quite different, or they may vanish.", "With spin–orbit coupling a gap in r²SCAN+U is usually too narrow, so it needn't be nearer the real one than the gap without.", "r²SCAN+U can choose the wrong magnetic order, or give one to a crystal that really has none.", "With a U, an order of the f orbitals can distort a crystal far more than it really does."], "caution": "Some of these results are doubtful; see the notes after them.", "values": {"sites": {"Tl1": {"Vzz_1e21_V_per_m2": 18.5, "asymmetry": 0.38}, "Tl2": {"Vzz_1e21_V_per_m2": 10.7, "asymmetry": 0.13}, "Tl3": {"Vzz_1e21_V_per_m2": 15.0, "asymmetry": 0.25}, "Tl4": {"Vzz_1e21_V_per_m2": 10.9, "asymmetry": 0.09}, "Tl5": {"Vzz_1e21_V_per_m2": 18.9, "asymmetry": 0.36}, "Np1": {"Vzz_1e21_V_per_m2": null}, "Np2": {"Vzz_1e21_V_per_m2": null}, "Cl1": {"Vzz_1e21_V_per_m2": 2.66, "asymmetry": 0.97, "Vzz_axis": "at 22° to its shortest bond (to Tl)", "isotope": "35Cl", "quadrupole_coupling_size_MHz": 5.26, "highest_NQR_line_MHz": 3.01}, "Cl2": {"Vzz_1e21_V_per_m2": 4.77, "asymmetry": 0.02, "Vzz_axis": "towards a neighbouring Np", "isotope": "35Cl", "quadrupole_coupling_size_MHz": 9.42, "highest_NQR_line_MHz": 4.71}, "Cl3": {"Vzz_1e21_V_per_m2": -6.21, "asymmetry": 0.45, "Vzz_axis": "at 87° to its shortest bond (to Np)", "isotope": "35Cl", "quadrupole_coupling_size_MHz": 12.3, "highest_NQR_line_MHz": 6.34}, "Cl4": {"Vzz_1e21_V_per_m2": -6.24, "asymmetry": 0.45, "Vzz_axis": "at 88° to its shortest bond (to Np)", "isotope": "35Cl", "quadrupole_coupling_size_MHz": 12.3, "highest_NQR_line_MHz": 6.36}, "Cl5": {"Vzz_1e21_V_per_m2": 1.57, "asymmetry": 0.02, "Vzz_axis": "towards a neighbouring Np", "isotope": "35Cl", "quadrupole_coupling_size_MHz": 3.1, "highest_NQR_line_MHz": 1.55}, "Cl6": {"Vzz_1e21_V_per_m2": 2.62, "asymmetry": 0.97, "isotope": "35Cl", "quadrupole_coupling_size_MHz": 5.17, "highest_NQR_line_MHz": 2.97}, "Cl7": {"Vzz_1e21_V_per_m2": 2.44, "asymmetry": 0.96, "Vzz_axis": "at 28° to its shortest bond (to Tl)", "isotope": "35Cl", "quadrupole_coupling_size_MHz": 4.82, "highest_NQR_line_MHz": 2.76}, "Cl8": {"Vzz_1e21_V_per_m2": 1.96, "asymmetry": 0.37, "Vzz_axis": "at 21° to its shortest bond (to Np)", "isotope": "35Cl", "quadrupole_coupling_size_MHz": 3.87, "highest_NQR_line_MHz": 1.98}, "Cl9": {"Vzz_1e21_V_per_m2": -4.89, "asymmetry": 0.69, "Vzz_axis": "at 87° to its shortest bond (to Np)", "isotope": "35Cl", "quadrupole_coupling_size_MHz": 9.65, "highest_NQR_line_MHz": 5.2}, "Cl10": {"Vzz_1e21_V_per_m2": -4.75, "asymmetry": 0.71, "Vzz_axis": "at 87° to its shortest bond (to Np)", "isotope": "35Cl", "quadrupole_coupling_size_MHz": 9.38, "highest_NQR_line_MHz": 5.07}, "Cl11": {"Vzz_1e21_V_per_m2": 4.77, "asymmetry": 0.02, "Vzz_axis": "towards a neighbouring Np", "isotope": "35Cl", "quadrupole_coupling_size_MHz": 9.43, "highest_NQR_line_MHz": 4.71}, "Cl12": {"Vzz_1e21_V_per_m2": 2.68, "asymmetry": 0.86, "Vzz_axis": "at 23° to its shortest bond (to Tl)", "isotope": "35Cl", "quadrupole_coupling_size_MHz": 5.3, "highest_NQR_line_MHz": 2.96}}}, "structure": {"cell": {"a": 8.327, "b": 9.685, "c": 10.02, "alpha": 109.92, "beta": 90.08, "gamma": 115.13}, "sites": [["Tl", "1a", 0, 0, 0], ["Tl", "1a", 0.0412, 0.0983, 0.6147], ["Tl", "1a", 0.3243, 0.6494, 0.7371], ["Tl", "1a", 0.5897, 0.1988, 0.8516], ["Tl", "1a", 0.6497, 0.2908, 0.4645], ["Np", "1a", 0.0698, 0.6445, 0.2333], ["Np", "1a", 0.5726, 0.6461, 0.2378], ["Cl", "1a", 0.2034, 0.9258, 0.7718], ["Cl", "1a", 0.2235, 0.954, 0.2998], ["Cl", "1a", 0.2947, 0.6094, 0.0495], ["Cl", "1a", 0.3235, 0.6742, 0.4198], ["Cl", "1a", 0.4143, 0.3219, 0.1634], ["Cl", "1a", 0.4415, 0.366, 0.6933], ["Cl", "1a", 0.7212, 0.9289, 0.7675], ["Cl", "1a", 0.7476, 0.9694, 0.3062], ["Cl", "1a", 0.819, 0.6226, 0.0488], ["Cl", "1a", 0.848, 0.6719, 0.4227], ["Cl", "1a", 0.9086, 0.3346, 0.1652], ["Cl", "1a", 0.927, 0.373, 0.697]], "relaxed_in": "r²SCAN+U (U = 1 eV on Np)", "starting_structure": "a calculated one from the Alexandria database"}, "ground_state": {"method": "r²SCAN+U", "program": "dft", "energy_above_hull_meV_per_atom": 113, "magnetic_order": "ferromagnetic", "kind_of_order_is_decided_in_this_method": false}, "notes_on_the_results": {"notes": ["In 10²¹ V/m², Vzz comes out as −21.6 (asymmetry 0.95) at Np1 and −41.9 (asymmetry 0.82) at Np2. That isn't given as a value, since the f shell may be partly filled, and this calculation can't be relied on for which of its orbitals are filled.", "By Löwdin's projections, Cl3's p orbital along the axis of Vzz holds 1.86 electrons, and the two across it 1.73 each on average; Cl4's p orbital along the axis of Vzz holds 1.86 electrons, and the two across it 1.73 each on average; Cl9's p orbital along the axis of Vzz holds 1.82 electrons, and the two across it 1.74 each on average. These counts move charge from anions to cations, so they compare only between sites with like neighbours, and to about 0.03 electron. In our tests an imbalance of under 0.2 electron followed the gradient poorly.", "We haven't compared a gradient at Tl1, Tl2, Tl3, Tl4 and Tl5 with measurement, so the known error doesn't cover it.", "Where the asymmetry is near 1, Vzz's sign and axis say little.", "The remaining notes are on the crystal's structure and ground state.", "The crystal's structure is within 0.1 Å of space group C2.", "The crystal's relaxation began in space group C2/m with 19 atoms in the primitive cell, and didn't keep that symmetry.", "The magnetic order is undecided, since the lowest states are too close to rank with confidence.", "The electrons with a U may settle in several states, and this is the lowest that a search found in this cell."]}, "run_times": {"this_property": ["r²SCAN+U single point with electric field gradients (19 atoms, 64 k-points, spin-polarised): 4.4 min on 16 vCPUs (Intel Xeon).", "r²SCAN+U single point (19 atoms, 64 k-points, spin-polarised): 5.1 min on 16 vCPUs (Intel Xeon).", "Together these used 2.5 vCPU-hours."]}}